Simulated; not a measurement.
{"series": "Capture at the (+5/+4) level of defects on a site of O in bixbyite In₂O₃", "what_changes": "the atom that is put in", "about": "These values are gathered from the members' own records, and the series may have further members that aren't given here. A pair of members is compared in the methods that have both. The methods disagree on it if two put it in opposite orders, each by more than any stated margin, and it's otherwise too close to tell if one is within that margin. Signs are counted likewise. A percentage is null where the mean size is within the margin. Agreement between methods doesn't show that they're right.", "quantities": [{"quantity": "the level above the valence band, in eV", "methods_and_checks": ["DFT, in supercells of 120 to 224 sites, with the screened hybrid HSE06, r²SCAN with 1/ε∞ of exact exchange (DD-r²SCAN), the middle-range hybrid HISS and plain r²SCAN. Each has its own band edges and its own curves, along the line between the two charges' minima. A small v is a vacancy. HSE06's levels passed their lab check, missing 55 measured ones, mostly in Si, Ge and GaN, by 0.13 eV on average (10% of the gap), while HISS's and r²SCAN's failed it. HSE06's differences within a host missed by 0.14 eV, nearly their own mean size, its only three in oxides were about 0.4 eV too shallow, and no gate oxide or silicon nitride was checked."], "members": [{"member": "N_O", "note": "Its own record has further notes. In N_O(+5), N has left its site. In N_O(+4), N has left its site. It's outside the gap in r²SCAN."}, {"member": "Se_O", "note": "+5 is never the stable charge. Its own record has further notes. In Se_O(+5), Se has left its site. In Se_O(+4), Se has left its site. It's outside the gap in r²SCAN.", "HSE06": 0.14, "DD-r²SCAN": 0.57, "HISS": 0.55, "r²SCAN": -0.52}]}, {"quantity": "the mean of the two charges' relaxation energies, in eV", "methods_and_checks": ["DFT, in supercells of 120 to 224 sites, with the screened hybrid HSE06, r²SCAN with 1/ε∞ of exact exchange (DD-r²SCAN), the middle-range hybrid HISS and plain r²SCAN. Each has its own band edges and its own curves, along the line between the two charges' minima. A small v is a vacancy. These missed their lab check: 20 in HSE06, mostly in GaN, were too large by 0.17 eV on average (53% of their mean), as an offset and not a factor, though changes within a host were good to 28%."], "members": [{"member": "N_O", "note": "Its own record has further notes. In N_O(+5), N has left its site. In N_O(+4), N has left its site. r²SCAN's rests on an extended curve.", "HSE06": 1.38, "DD-r²SCAN": 1.48, "HISS": 1.56, "r²SCAN": 1.09}, {"member": "Se_O", "note": "+5 is never the stable charge. Its own record has further notes. In Se_O(+5), Se has left its site. In Se_O(+4), Se has left its site. r²SCAN's rests on an extended curve.", "HSE06": 0.95, "DD-r²SCAN": 1.01, "HISS": 1.09, "r²SCAN": 0.77}], "agreement": {"margin": 0.03, "all methods": {"on_each_member's_sign": {"agree": 2, "disagree": 0}, "on_each_pair's_order": {"agree": 1, "disagree": 0}}, "DD-r²SCAN against HSE06": {"on_each_member's_sign": {"agree": 2, "disagree": 0}, "on_each_pair's_order": {"agree": 1, "disagree": 0}, "mean_difference": 0.08, "mean_absolute_difference_as_percent_of_the_mean_size": 6.9, "mean_absolute_difference_in_changes_between_members_as_percent_of_their_mean_size": 9.3}, "HISS against HSE06": {"on_each_member's_sign": {"agree": 2, "disagree": 0}, "on_each_pair's_order": {"agree": 1, "disagree": 0}, "mean_difference": 0.16, "mean_absolute_difference_as_percent_of_the_mean_size": 13.7, "mean_absolute_difference_in_changes_between_members_as_percent_of_their_mean_size": 9.3}, "r²SCAN against HSE06": {"on_each_member's_sign": {"agree": 2, "disagree": 0}, "on_each_pair's_order": {"agree": 1, "disagree": 0}, "mean_difference": -0.235, "mean_absolute_difference_as_percent_of_the_mean_size": 20.2, "mean_absolute_difference_in_changes_between_members_as_percent_of_their_mean_size": 25.6}}}, {"quantity": "the classical barrier to capturing an electron, in eV, where the level is in the gap and the curves give one under 2.5", "methods_and_checks": ["DFT, in supercells of 120 to 224 sites, with the screened hybrid HSE06, r²SCAN with 1/ε∞ of exact exchange (DD-r²SCAN), the middle-range hybrid HISS and plain r²SCAN. Each has its own band edges and its own curves, along the line between the two charges' minima. A small v is a vacancy. These missed their lab check: half of 16 in HSE06 were 0.12 to 2.3 eV where the measured activation energy is under 0.09, so a high one doesn't show that the real capture is slow."], "members": [{"member": "N_O", "note": "Its own record has further notes. In N_O(+5), N has left its site. In N_O(+4), N has left its site. HSE06's, DD-r²SCAN's and HISS's rest on an extended curve."}, {"member": "Se_O", "note": "+5 is never the stable charge. Its own record has further notes. In Se_O(+5), Se has left its site. In Se_O(+4), Se has left its site. HSE06's and DD-r²SCAN's rest on an extended curve."}]}, {"quantity": "the classical barrier to capturing a hole, in eV, where the level is in the gap and the curves give one under 2.5", "methods_and_checks": ["DFT, in supercells of 120 to 224 sites, with the screened hybrid HSE06, r²SCAN with 1/ε∞ of exact exchange (DD-r²SCAN), the middle-range hybrid HISS and plain r²SCAN. Each has its own band edges and its own curves, along the line between the two charges' minima. A small v is a vacancy. These missed their lab check: half of 16 in HSE06 were 0.12 to 2.3 eV where the measured activation energy is under 0.09, so a high one doesn't show that the real capture is slow."], "members": [{"member": "N_O", "note": "Its own record has further notes. In N_O(+5), N has left its site. In N_O(+4), N has left its site. "}, {"member": "Se_O", "note": "+5 is never the stable charge. Its own record has further notes. In Se_O(+5), Se has left its site. In Se_O(+4), Se has left its site.", "DD-r²SCAN": 0.05, "HISS": 0.07}]}]}